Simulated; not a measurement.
{"material": "amorphous SiO₂/largely crystalline HfO₂ with an oxide layer of 75% Sc and 25% C", "family": "dipole layers between amorphous silica and largely crystalline hafnia", "design": {"dopant": "Sc", "codopant": "C", "share": 25}, "added_cations_1e14_per_cm2": {"C": 1.81, "Sc": 5.44}, "method": "Learned potentials made this structure. NEP89 quenched the two films, and PET-MAD relaxed them, and then, with every mass set to 25 u, melted the middle of the stack at 5000 K, held it at 3200 K for 4.5 ps, cooled it to 1400 K in 9 ps and then to 100 K, and relaxed it. r²SCAN at 500 eV (PAW, Γ point, dipole correction) then relaxed it for up to 12 steps, towards 0.12 eV/Å. Atoms tagged 0 stayed where the potentials put them, and those tagged 2 moved as one body. The undoped stacks' and crystalline oxides' values were calculated beforehand in the DFT code, with the same PAW files. A threshold shift is the vacuum step of a blank, which is the same stack with a layer of HfO₂, less this stack's. In trials with C alone, no chain of bonds joined the silica to the hafnia in 12 of 16 cells. The shift of such a cell is that of two separate faces with the oxide between them, and not of a bonded gate stack. About half of the carbon was free CO₂.", "check_against_measurements": "This method missed its check: for six elements, differences between mean shifts were 0.32 V off, where 0.25 was allowed and predicting no change gives 0.44. That supports a large change's direction, and not its size. The other quantities are unchecked. No measured shift was compared for C. Measured with Sc alone, in other stacks: −0.05 V for a whole film of its oxide, with fixed charge taken out (Adachi et al., ECS Transactions 11(4), 157, 2007).", "limits": "There is no silicon channel, gate metal or fixed charge, and the layer was put at the interface by hand. The potentials have no explicit long-range electrostatics. PET-MAD's energies favour large dipoles more than r²SCAN's do, so it probably exaggerates differences between layers. The slab's free faces can set its gap. The melt's height is fixed by an assumed volume for each oxide, which the added thickness mostly repeats.", "note": "This is one small glass. Its step scatters from glass to glass by 0.6 to 1.2 V, depending on the layer, so only the mean of many is a prediction. A state's shares are as the DFT code divides it among the atoms, and another division would give other shares.", "zero_of_the_shifts": "The blank only adds HfO₂ to HfO₂, which should shift nothing, yet its vacuum step lies 0.26 ± 0.05 V from that of the stack with no layer, for an unknown cause. So the zero of these shifts is unsure by about that much, and those from the blank were mostly more negative than the measured ones. This layer's mean shift is negative from the blank and positive from the stack with no layer, so the calculation doesn't show which way it moves a threshold.", "threshold_shift_of_all_cells_V": {"mean": -0.112, "standard_error": 0.085, "cells": 128, "mean_from_the_stack_with_no_layer": 0.152}, "r2SCAN": {"vacuum_step_hafnia_less_silica_eV": -0.052, "slab_gap_eV": 3.369, "highest_filled_state_shares": {"Si": 0.0, "O": 0.96, "Hf": 0.04, "Sc": 0.0, "C": 0.0}, "lowest_empty_state_shares": {"Si": 0.02, "O": 0.23, "Hf": 0.05, "Sc": 0.71, "C": 0.0}, "threshold_shift_V": -1.474, "largest_force_left_eV_per_angstrom": 0.053, "dopants": {"C": {"effective_coordination_number": 2.0, "oxygen_bond_angstrom": 1.159, "share_of_its_oxygens_on_Si": 0.0, "share_of_its_oxygens_on_Hf": 0.0}, "Sc": {"effective_coordination_number": 4.47, "oxygen_bond_angstrom": 2.045, "share_of_its_oxygens_on_Si": 0.54, "share_of_its_oxygens_on_Hf": 0.5}}, "Si_O_Si_bridges": 39, "oxygens_on_one_Si": 18, "O_O_bonds": 0}, "structure_from_the_learned_potentials": {"cell_angstrom": [10.5, 10.5, 29.0], "elements": "Si Si O O Si O Si O Si Si O O O O O O Si O O Si O O Si O O O O O Si O O O O Si O O Si Si O O Si O Si Si O O Si Si O O O O O O Si O O O O O O O Si O O Si O Si Si O O Si O O O Hf Hf O Hf Hf O Hf Hf O O O O O O Hf O O O O O O O O O Hf Hf O O O Hf Hf O O O Hf O O O O Hf O Hf O O Hf Hf O Hf Hf Hf Hf O O O O O Hf O Hf O O O O O Hf O O O Hf O O Sc O Sc C O O C O O O O O Sc O O O Sc Sc Sc", "tags": "101011110001111000100001101100000001100111100011101010011100011000010001112212221112122122111221222121121112122221211122121121211122221121211122111111111111111111111", "positions_angstrom": [[10.324, 3.54, 11.876], [3.743, 7.962, 6.097], [10.059, 6.435, 14.91], [6.683, 7.696, 7.992], [6.764, 7.746, 16.41], [1.374, 8.023, 9.347], [6.234, 9.567, 11.922], [2.674, 5.62, 9.178], [7.82, 4.75, 7.15], [2.595, 2.684, 7.426], [5.491, 1.182, 6.263], [3.024, 1.571, 12.89], [3.895, 6.525, 11.729], [5.309, 0.1, 12.734], [5.979, 9.771, 10.312], [7.615, 5.301, 8.668], [2.109, 6.927, 8.406], [10.08, 1.79, 8.263], [6.429, 6.509, 10.5], [6.416, 6.373, 8.876], [4.412, 10.348, 8.225], [3.906, 3.559, 7.746], [4.159, 0.345, 6.689], [7.8, 9.77, 12.252], [5.879, 8.068, 12.456], [9.396, 4.462, 6.987], [5.485, 2.693, 12.793], [4.441, 1.308, 10.628], [6.806, 7.455, 6.38], [1.114, 6.364, 7.274], [6.284, 1.548, 8.76], [2.072, 2.208, 8.863], [2.573, 7.153, 5.245], [4.028, 4.717, 8.867], [5.128, 5.672, 8.214], [10.367, 3.277, 10.271], [10.252, 7.938, 9.417], [6.64, 1.864, 7.194], [7.368, 5.939, 6.125], [9.879, 2.214, 12.72], [8.788, 10.191, 16.857], [9.108, 4.632, 12.199], [9.146, 8.879, 12.057], [9.496, 8.738, 6.452], [3.752, 9.564, 5.797], [1.523, 3.654, 6.753], [4.515, 1.457, 12.267], [0.59, 1.963, 9.533], [4.309, 4.146, 10.333], [0.493, 5.216, 5.057], [7.164, 6.626, 15.244], [6.892, 3.44, 6.917], [8.906, 4.474, 17.474], [9.544, 8.254, 8.013], [1.056, 6.641, 5.682], [9.999, 6.393, 9.806], [9.529, 8.897, 10.474], [0.784, 0.872, 10.675], [3.296, 7.754, 7.661], [2.926, 1.389, 6.536], [8.011, 1.134, 6.797], [10.34, 9.478, 12.905], [5.28, 4.065, 13.678], [10.473, 7.84, 5.5], [5.292, 7.533, 5.764], [9.605, 1.288, 6.769], [10.063, 10.273, 6.387], [5.257, 0.495, 9.483], [0.107, 3.94, 6.049], [7.954, 8.522, 5.91], [10.096, 2.412, 5.66], [5.451, 6.616, 11.931], [3.282, 9.907, 17.951], [5.737, 8.637, 19.626], [1.978, 4.03, 22.126], [8.698, 0.529, 23.508], [4.295, 8.201, 18.38], [4.697, 7.535, 21.932], [3.451, 0.531, 23.517], [6.112, 2.281, 22.407], [0.557, 3.655, 15.343], [8.564, 5.893, 13.919], [5.042, 4.185, 19.714], [9.949, 4.033, 21.922], [0.74, 4.024, 18.22], [9.948, 0.532, 21.926], [4.747, 2.284, 23.884], [5.846, 2.376, 20.225], [4.697, 0.535, 21.93], [0.865, 5.781, 22.408], [5.812, 4.029, 15.18], [2.093, 5.578, 16.673], [5.634, 0.981, 17.251], [9.946, 7.532, 21.922], [1.978, 7.533, 22.127], [0.676, 2.395, 20.27], [9.996, 2.284, 23.882], [7.556, 9.282, 23.931], [7.555, 5.777, 23.936], [7.18, 7.224, 19.635], [6.112, 9.281, 22.41], [10.193, 9.429, 16.932], [8.643, 2.513, 19.75], [2.305, 2.282, 23.943], [10.225, 7.417, 19.803], [1.368, 9.401, 18.062], [2.799, 2.432, 16.611], [2.306, 9.282, 23.942], [0.58, 9.354, 20.014], [3.45, 7.531, 23.519], [7.227, 0.531, 22.116], [4.697, 4.039, 21.932], [1.977, 0.531, 22.129], [4.263, 6.072, 18.664], [0.864, 2.281, 22.411], [2.338, 7.732, 18.887], [7.155, 4.748, 16.573], [6.147, 5.674, 20.387], [9.996, 9.278, 23.882], [8.701, 7.528, 23.508], [9.806, 4.13, 19.751], [7.554, 2.279, 23.931], [9.719, 2.305, 14.759], [2.269, 5.701, 18.604], [0.864, 9.28, 22.41], [0.128, 5.33, 16.496], [7.228, 4.031, 22.117], [0.146, 6.788, 17.96], [8.785, 5.889, 19.947], [0.822, 0.828, 18.297], [7.224, 7.529, 22.124], [3.45, 4.031, 23.518], [9.996, 5.779, 23.879], [8.7, 4.029, 23.507], [0.875, 5.676, 20.287], [7.662, 9.072, 16.388], [4.747, 5.782, 23.894], [3.14, 3.8, 19.306], [2.304, 5.782, 23.938], [1.951, 2.464, 18.356], [8.423, 4.112, 14.889], [8.598, 8.53, 19.648], [4.749, 9.284, 23.888], [6.11, 5.779, 22.415], [4.41, 0.461, 15.361], [5.215, 8.125, 16.573], [2.333, 2.792, 14.754], [1.231, 4.129, 12.342], [3.013, 4.759, 11.718], [2.289, 8.859, 14.749], [0.945, 1.29, 14.527], [7.074, 6.668, 17.651], [4.984, 0.713, 16.323], [2.5, 9.234, 13.676], [6.074, 5.371, 12.849], [2.098, 8.468, 15.82], [8.686, 7.263, 12.308], [8.372, 0.396, 18.285], [1.028, 0.564, 12.617], [6.24, 3.729, 18.04], [8.739, 0.938, 15.785], [3.668, 4.283, 13.612], [9.909, 0.776, 19.816], [7.057, 1.947, 18.765], [8.53, 5.815, 10.744]]}, "structure_after_r2SCAN": {"cell_angstrom": [10.5, 10.5, 29.0], "elements": "Si Si O O Si O Si O Si Si O O O O O O Si O O Si O O Si O O O O O Si O O O O Si O O Si Si O O Si O Si Si O O Si Si O O O O O O Si O O O O O O O Si O O Si O Si Si O O Si O O O Hf Hf O Hf Hf O Hf Hf O O O O O O Hf O O O O O O O O O Hf Hf O O O Hf Hf O O O Hf O O O O Hf O Hf O O Hf Hf O Hf Hf Hf Hf O O O O O Hf O Hf O O O O O Hf O O O Hf O O Sc O Sc C O O C O O O O O Sc O O O Sc Sc Sc", "tags": "101011110001111000100001101100000001100111100011101010011100011000010001112212221112122122111221222121121112122221211122121121211122221121211122111111111111111111111", "positions_angstrom": [[10.476, 3.556, 11.835], [3.743, 7.962, 6.097], [10.642, 6.338, 14.81], [6.683, 7.696, 7.992], [7.349, 7.671, 16.346], [1.374, 8.008, 9.349], [6.341, 9.608, 11.903], [2.682, 5.618, 9.153], [7.82, 4.75, 7.15], [2.595, 2.684, 7.426], [5.491, 1.182, 6.263], [3.208, 1.671, 12.852], [3.968, 6.562, 11.741], [5.476, 0.195, 12.699], [6.04, 9.776, 10.293], [7.615, 5.301, 8.668], [2.109, 6.927, 8.406], [10.08, 1.79, 8.263], [6.459, 6.571, 10.486], [6.416, 6.373, 8.876], [4.412, 10.348, 8.225], [3.906, 3.559, 7.746], [4.159, 0.345, 6.689], [7.905, 9.786, 12.23], [5.948, 8.131, 12.454], [9.396, 4.462, 6.987], [5.665, 2.776, 12.7], [4.497, 1.322, 10.605], [6.806, 7.455, 6.38], [1.114, 6.364, 7.274], [6.284, 1.548, 8.76], [2.072, 2.208, 8.863], [2.573, 7.153, 5.245], [4.028, 4.717, 8.867], [5.128, 5.672, 8.214], [10.432, 3.245, 10.251], [10.254, 7.936, 9.412], [6.64, 1.864, 7.194], [7.368, 5.939, 6.125], [10.143, 2.247, 12.746], [9.384, 10.095, 16.772], [9.262, 4.638, 12.131], [9.258, 8.908, 12.05], [9.496, 8.738, 6.452], [3.752, 9.564, 5.797], [1.523, 3.654, 6.753], [4.685, 1.538, 12.22], [0.61, 1.926, 9.528], [4.367, 4.163, 10.322], [0.493, 5.216, 5.057], [7.679, 6.585, 15.146], [6.892, 3.44, 6.917], [9.488, 4.436, 17.191], [9.544, 8.254, 8.013], [1.056, 6.641, 5.682], [9.949, 6.401, 9.786], [9.59, 8.935, 10.46], [0.841, 0.825, 10.649], [3.296, 7.754, 7.661], [2.926, 1.389, 6.536], [8.011, 1.134, 6.797], [10.452, 9.508, 12.896], [5.526, 4.117, 13.664], [10.473, 7.84, 5.5], [5.292, 7.533, 5.764], [9.605, 1.288, 6.769], [10.063, 10.273, 6.387], [5.283, 0.479, 9.474], [0.107, 3.94, 6.049], [7.954, 8.522, 5.91], [10.096, 2.412, 5.66], [5.523, 6.678, 11.938], [3.828, 9.634, 17.81], [6.382, 8.43, 19.551], [2.711, 3.791, 22.056], [9.43, 0.29, 23.438], [4.902, 8.011, 18.336], [5.429, 7.296, 21.862], [4.184, 0.292, 23.447], [6.845, 2.042, 22.337], [0.999, 3.65, 15.287], [9.084, 5.887, 13.883], [5.751, 3.935, 19.638], [10.681, 3.794, 21.852], [1.34, 3.863, 18.153], [10.68, 0.293, 21.856], [5.48, 2.046, 23.814], [6.6, 2.158, 20.133], [5.43, 0.296, 21.86], [1.597, 5.542, 22.338], [6.192, 4.068, 15.105], [2.707, 5.463, 16.654], [6.142, 0.737, 17.23], [10.679, 7.294, 21.853], [2.71, 7.294, 22.058], [1.367, 2.173, 20.204], [10.728, 2.045, 23.812], [8.288, 9.043, 23.862], [8.287, 5.538, 23.867], [7.823, 7.03, 19.576], [6.845, 9.042, 22.34], [10.822, 9.415, 16.641], [9.353, 2.314, 19.559], [3.037, 2.043, 23.873], [10.883, 7.209, 19.751], [1.92, 9.11, 17.898], [3.284, 2.237, 16.524], [3.038, 9.043, 23.872], [1.241, 9.123, 19.901], [4.182, 7.293, 23.449], [7.959, 0.292, 22.046], [5.43, 3.8, 21.862], [2.71, 0.293, 22.059], [4.978, 5.842, 18.586], [1.597, 2.042, 22.341], [2.988, 7.47, 18.831], [7.661, 4.67, 16.476], [6.869, 5.415, 20.308], [10.729, 9.039, 23.812], [9.434, 7.289, 23.439], [10.501, 3.905, 19.758], [8.286, 2.04, 23.861], [10.079, 2.353, 14.805], [3.011, 5.448, 18.56], [1.596, 9.042, 22.341], [0.726, 5.348, 16.47], [7.96, 3.792, 22.047], [0.729, 6.951, 17.794], [9.477, 5.656, 19.781], [1.456, 0.57, 18.238], [7.956, 7.29, 22.054], [4.182, 3.792, 23.448], [10.728, 5.54, 23.809], [9.433, 3.79, 23.437], [1.572, 5.474, 20.195], [8.254, 8.988, 16.279], [5.479, 5.543, 23.824], [3.842, 3.531, 19.182], [3.036, 5.543, 23.868], [2.523, 2.249, 18.309], [8.79, 4.071, 14.729], [9.245, 8.312, 19.709], [5.481, 9.045, 23.818], [6.842, 5.54, 22.345], [4.903, 0.187, 15.351], [5.8, 8.013, 16.524], [2.699, 2.694, 14.747], [1.356, 4.235, 12.24], [3.19, 4.743, 11.821], [2.667, 8.823, 14.485], [1.224, 1.244, 14.503], [7.693, 6.58, 17.562], [5.481, 0.447, 16.31], [2.698, 9.275, 13.417], [6.183, 5.426, 12.782], [2.664, 8.348, 15.54], [8.858, 7.287, 12.309], [9.021, 0.1, 18.291], [1.18, 0.565, 12.603], [6.903, 3.514, 17.929], [9.152, 0.986, 15.906], [3.901, 4.291, 13.696], [10.576, 0.519, 19.749], [7.744, 1.721, 18.618], [8.514, 5.828, 10.783]]}, "run_times": ["melt and quench of 2 cells with the learned potential PET-MAD, 64 runs (165 atoms): 2,082 to 5,912 s each on 4 vCPUs (AMD EPYC, Intel Xeon).", "r²SCAN relaxation, 128 runs (165 atoms): 123 to 1,053 s each on 16 vCPUs (AMD EPYC, Intel Xeon).", "HSE06 single point, 4 runs (165 atoms): 531 to 640 s each on 16 vCPUs (AMD EPYC, Intel Xeon)."]}